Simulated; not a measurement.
{"step": "Ru(chd)(CO)3* → Ru(CO)3* + chd*", "covered_by": "chd*, 2 in the cell, or 1.2 a nm²", "abbreviations": {"chd": "1,3-cyclohexadiene, C6H8"}, "face": "RuAl(100)", "about": "Part of a network of reactions for the thermal atomic layer deposition of RuAl on itself. The slab was cut from the crystal at rev-vdW-DF2's lattice (a = 2.993 Å), and is 8.8 Å thick, with its lowest 57% of atoms held and Al outermost. In rev-vdW-DF2 it had the lowest surface energy of 8 endings of 5 low-index faces that aren't polar, each in its smallest cell, at chemical potentials midway between those of the film's equilibria with its two neighbouring solids. In rev-vdW-DF2's tests of this slab with Cl, CO and an adatom, a finer k-mesh than the energies' moved an energy of adsorption by up to 0.02 eV (0.9%), a wider cell (where the site was the same) by 0.02 eV (0.9%), and more held layers by 0.02 eV (1.2%), where the percentages are of those energies' mean size.", "method": "Plane-wave PAW DFT in our DFT code. rev-vdW-DF2 made the structures and vibrations, from starts that learned potentials proposed, and r²SCAN+rVV10, optB88-vdW and RPBE are single points on those structures. optB88-vdW is close kin to rev-vdW-DF2, so their agreement shows little. RPBE has no dispersion, so it binds large fragments too weakly, to the slab and to each other. A star marks what is adsorbed. Energies are electronic, with no zero-point energy unless they say so. PET-MAD ran with D3 dispersion. The slab is Al72Ru54, with its lowest 72 atoms held, in a cell of 1.61 nm² by 27.5 Å, with a dipole correction. Its k-mesh is 2×2 shifted for structures and 3×3 for energies, which are extrapolated from a Gaussian smearing of 0.2 eV. Each energy had a search for lower electronic states. rev-vdW-DF2's also tested for a magnet, and the other methods have spin only where it found one. In a bond or a structure the slab's atoms are marked (s) and the layer's (l), and z is from the slab's highest atom under the layer alone. Atoms count as bonded within 1.22 times the sum of their covalent radii plus 0.1 Å, and hollows of different stacking aren't told apart. Wavenumbers are with the slab held still, so by the reduced mass the stretch of a bond to one of its atoms is too low, by up to about half where that atom is much the lighter. The layer is held still too, so the stretch of a heavy atom's bond to one of its light atoms can be several times too low. The layer's copies are spectators, and whatever the equation names is added to them. Every structure has that same count, which stay whole on the slab but are arranged anew, and its energy is taken against the layer alone, as its own search arranged it, which needn't be the lowest way. What is added can squeeze the spectators into the rest of a small cell, which can cost more than on a wide face at this coverage. Only a metal atom that is added, bare or in a complex, may bond to spectators, and not if one of its ligands is their like. Any other bond to one counts as another species, and so as another step. Whether such a layer would form, or last at a process's temperature, isn't tested here. Each reactant and product is at its lowest found, in a cell of its own with the whole layer. But Ru(chd)(CO)3* was sought by landing the free molecule, so a lower form may lie behind a barrier. A path may pass through such a form, and the values still count from the given one.", "the_layer_alone_in_rev-vdW-DF2": {"copies_by_their_bonds": {"C to 1 Al (×3)": 2}}, "search": "The learned potential PET-MAD began 64 scans, tried tops in 96 further arrangements of the spectators, and refined the lowest. DFT tried 2 of its lowest paths, and a lower one may exist. Moves between sites, of the spectators too, are taken to be faster than the step.", "known_errors": ["Against 15 barriers of small molecules on Ru, Rh, Ir and NiAl, derived from measurements (three are those of functionals that match molecular beams, one of them RPBE), the mean absolute error was 0.41 eV (46% of the mean size) in rev-vdW-DF2, 0.50 (55%) in r²SCAN+rVV10, 0.35 (39%) in optB88-vdW and 0.16 (18%) in RPBE. On average rev-vdW-DF2 put the 7 from the gas 0.56 eV (77%) too low, the 5 splittings on the surface 0.29 eV (31%) too low and the 3 recombinations 0.28 eV (22%) too high. In rev-vdW-DF2, 29 differences between them of over 0.2 eV (0.87 on average) were 58% off, and 86% had the right sign. So rev-vdW-DF2 missed our pass mark (0.2 eV and 25%, with differences under 50% off and 85% right in sign). RPBE met it. Trends between faces are barely tested. No measured case had a halogen, a precursor or a large ligand, or was on Mo or a silicide.", "In all 26 whole reactions that were checked against tabulated enthalpies (of metal halides, carbonyls and RuO₄), all four methods put the way from the gaseous precursor to the film too far uphill, by a mean 1.6 to 1.9 eV a molecule (47% to 57% of the mean size). Their spread doesn't show this error, and how it's shared among the steps is unknown.", "That check is of clean faces. Among spectators only two values were checked, water's binding among O on Ru and CO's barrier to burning among O on Rh (with 0.44 of a layer, against the measured 0.5), and the mean absolute error was 0.18 eV (20% of the mean size) in rev-vdW-DF2, 0.33 (37%) in r²SCAN+rVV10, 0.18 (21%) in optB88-vdW and 0.27 (30%) in RPBE. These are too few for a pass.", "A lower arrangement may exist. A fragment that is no step's reactant has seldom had such a start.", "Of 161 random states and tops on covered faces, a search twice as long from another seed found one lower by over 0.1 eV for 29 (18%), by 1.12 eV at most, and only a higher one for 25. It found one for 1 of the 2 that had none.", "In 14 random cases with no spin in the narrower cells, VASP's r²SCAN+rVV10 gave the saddles' heights over their two ends within 0.008 eV of this program's on average (1.0% of their mean size), and 0.04 eV at worst."], "outcome": "The top is a saddle that was converged on DFT's forces, with a negative curvature along its mode. DFT relaxations from its two sides gave the structures before and after it. Those could stop at 0.05 eV/Å, so either may be a shelf and no true minimum. It's the highest point of a path of several stages, not all of which DFT followed. The reactants are still whole on both sides of this saddle, so it only changes how they're bound. A further search went on from there towards the products, and its top lies 0.28 eV lower in rev-vdW-DF2.", "top_above_the_reactants_eV": {"covered": {"rev-vdW-DF2": 0.7, "r²SCAN+rVV10": 0.84, "optB88-vdW": 0.65, "RPBE": 0.57, "range": "0.27 eV, 39% of their mean size (0.19 eV without RPBE)"}}, "top_above_the_free_molecule_eV": {"covered": {"rev-vdW-DF2": -0.73, "r²SCAN+rVV10": -0.62, "optB88-vdW": -1.02, "RPBE": 1.15, "range": "2.17 eV, 247% of their mean size (0.40 eV without RPBE)", "signs": "differ, but only by RPBE's"}}, "rates": {"about": "By transition-state theory, at kT/h over the highest in free energy of the top and the two sides, with no tunnelling, diffusion or count of equivalent paths. Where two fragments meet, a constant is per site, and is to be multiplied by both coverages. The adsorbate's atoms vibrate harmonically on a rigid slab, with imaginary modes and those under 50 cm⁻¹ raised to that, which understates the entropy of what is loosely bound. They leave out the layer's own vibrations and the entropy of its arrangements. The products apart have no energy here, so no rise to them is counted.", "°C": [200, 300, 400], "forward": {"rev-vdW-DF2_zero_point_change_to_the_top_eV": -0.05, "rev-vdW-DF2_prefactor_over_the_top_at_300_°C_per_s": "1.6e+13", "log10_rate_constant_per_s": {"rev-vdW-DF2": [6.2, 7.5, 8.3], "r²SCAN+rVV10": [4.8, 6.3, 7.3], "optB88-vdW": [6.8, 7.9, 8.8], "RPBE": [7.6, 8.6, 9.3], "range": [2.8, 2.3, 2.0], "range_without_RPBE": [2.0, 1.6, 1.5]}}, "from_the_gas": {"about": "Of an ideal gas that is trapped at every collision, and then either leaves or takes this step, on 15 sites a nm². It assumes a free way to where the path begins, which may be a ready hole in the layer, so the real chance may be orders of magnitude lower.", "collisions_per_site_and_s_at_10_Pa": [5000.0, 4500.0, 4200.0], "log10_chance_per_collision_if_the_way_in_is_free": {"rev-vdW-DF2": [0.0, -0.2, -0.8], "r²SCAN+rVV10": [-0.2, -0.8, -1.5], "optB88-vdW": [0.0, 0.0, 0.0], "RPBE": [-18.5, -16.4, -14.8], "range": [18.5, 16.4, 14.8], "range_without_RPBE": [0.2, 0.8, 1.5]}}}, "in_rev-vdW-DF2": {"apart": {"Ru(chd)(CO)3*": "Ru to 1 Al; C to 1 Al; O to 1 Al (×2)"}, "along_the_path": {"before": {"eV_against_the_top_on_the_structures_mesh": -0.65, "parting_Ru1–C4_Å": 2.21, "bonded": "C to 1 Al; O to 1 Al (×2)"}, "top": {"eV_against_the_top_on_the_structures_mesh": 0.0, "parting_Ru1–C4_Å": 2.13, "bonded": "Ru to 1 Al; C to 1 Al; O to 1 Al (×2)"}, "after": {"eV_against_the_top_on_the_structures_mesh": -0.81, "parting_Ru1–C4_Å": 2.3, "bonded": "Ru to 2 Al; O to 1 Al (×2)"}}, "at_the_top": {"bonds_to_the_slab_Å": {"Ru1–Al(s)": [3.1], "C18–Al(s)": [2.05], "O19–Al(s)": [1.93], "O21–Al(s)": [1.98]}, "own_bonds_Å": {"Ru1–C2": 2.52, "Ru1–C4": 2.13, "C2–C4": 1.45, "Ru1–C6": 2.23, "C4–C6": 1.44, "C6–C8": 1.51, "C8–C11": 1.54, "C2–C14": 1.37, "C11–C14": 1.5, "Ru1–C16": 1.94, "C16–O17": 1.16, "Ru1–C18": 2.06, "C18–O19": 1.29, "Ru1–C20": 1.84, "C20–O21": 1.22}, "bader_charge_e": -1.9, "bader_charges_e": {"Ru1": 0.63, "C2": -0.06, "C4": -0.1, "C6": -0.15, "C8": 0.06, "C11": 0.05, "C14": -0.03, "C16": 0.89, "O17": -1.13, "C18": -0.06, "O19": -1.3, "C20": 0.6, "O21": -1.33}, "work_function_eV": {"the_layer_alone": 3.52, "with_it": 3.59}, "wavenumbers_cm-1": "148i 38 44 56 61 70 83 93 115 150 156 195 231 241 318 342 354 370 375 381 413 437 468 507 508 526 544 592 600 697 790 806 821 878 888 926 948 978 981 1073 1130 1152 1162 1212 1243 1262 1306 1334 1372 1395 1404 1419 1543 1596 1940 2729 2882 2909 2978 3052 3064 3082 3096", "to_the_nearest_spectators_Å": ["C20–H(l) 2.47", "C18–H(l) 2.65"]}}, "notes": ["The clean face's top is no saddle.", "In RPBE the reactant lies above the free molecule at this structure, so barriers and rates from that state mean little there."], "doubts": ["The barrier to getting through the layer from the gas has no estimate here, and may be what limits this step."], "run_times": ["a search for a fragment's layers with the learned potential PET-MAD (252 atoms): 9,763 s on 16 vCPUs (AMD EPYC).", "anneals by molecular dynamics, and relaxations with a learned potential, and not DFT (154 atoms): 64 s on one shared H100.", "relaxations with a learned potential, and not DFT (154 atoms): 2 s on one shared H100.", "rev-vdW-DF2 relaxation of a slab in our DFT code, 4 runs (154 atoms): 244 to 289 s each on 16 vCPUs (AMD EPYC).", "rev-vdW-DF2 single point on a slab in our DFT code, with a search for lower electronic states, 3 runs (154 to 175 atoms): 140 to 644 s each on 16 vCPUs (AMD EPYC, Intel Xeon).", "a search for a fragment's poses with the learned potential PET-MAD (147 atoms): 1,534 s on 16 vCPUs (AMD EPYC).", "a search for a step's saddles with the learned potential PET-MAD, 3 runs (147 to 175 atoms): 1,579 to 8,513 s each on 16 vCPUs (AMD EPYC, Intel Xeon).", "a search for a fragment's poses among spectators with the learned potential PET-MAD (175 atoms): 729 s on 16 vCPUs (Intel Xeon).", "rev-vdW-DF2 search for a saddle and its ends in our DFT code, with the learned potential PET-MAD choosing the steps, 2 runs (175 atoms): 2,419 to 5,217 s each on 16 vCPUs (AMD EPYC, Intel Xeon).", "r²SCAN+rVV10 single point on a slab in our DFT code, with a search for lower electronic states, 2 runs (154 to 175 atoms): 384 to 402 s each on 16 vCPUs (AMD EPYC, Intel Xeon).", "optB88-vdW single point on a slab in our DFT code, with a search for lower electronic states, 2 runs (154 to 175 atoms): 85 to 100 s each on 16 vCPUs (AMD EPYC).", "RPBE single point on a slab in our DFT code, with a search for lower electronic states, 2 runs (154 to 175 atoms): 71 to 97 s each on 16 vCPUs (AMD EPYC).", "rev-vdW-DF2 force constants of an adsorbate by finite differences in our DFT code, 4 runs (175 atoms): 952 to 2,064 s each on 16 vCPUs (AMD EPYC, Intel Xeon)."]}